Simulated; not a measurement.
{"formula": "SnSO4", "space_group": "Pnma", "property": "one free layer's structure and bands, and the energy to peel it off the crystal", "method": {"name": "r²SCAN+rVV10, with HSE06 for the gap that is marked so", "program": "dft", "known_error": "In our tests its exfoliation energies lay within the wide scatter of measurements for three crystals and 35% under the one measurement for a fourth, the gaps of 11 monolayers were on average a fifth narrower than tunnelling spectra give on a substrate (which itself narrows them), and the ionisation energies of three dichalcogenides were within 0.15 eV of the usual values on a substrate, so that with the narrow gaps their affinities came out 0.4 to 0.6 eV too large, while wide-gap BN's ionisation energy was 1.5 eV too small. Those tests were all without HSE06."}, "notes": ["Energies are for each Å² that the layer has in the crystal.", "Here k is in the reciprocal vectors of the layer's cell.", "The layer's other figures leave out spin–orbit coupling.", "The layer was relaxed with about 14 Å of vacuum between its images, keeping its symmetry, and wasn't tested for distortions or unstable vibrations. Its cell is converged to about 0.3% by its stress, with any steps made between relaxations in fixed cells.", "The space group and the ground state are the bulk crystal's, as are the sizes of the errors in the later notes, though their warnings about the method hold for the layer too.", "The remaining notes are on the crystal's structure and ground state.", "The gap in r²SCAN+rVV10 is typically 20 to 30% too narrow, by our tests."], "caution": "Some of these results are doubtful; see the notes after them.", "values": {"exfoliation_energy_meV_per_Å2": 44.9, "exfoliation_energy_meV_per_atom": 142, "exfoliation_energy_without_relaxing_the_layer_meV_per_Å2": 59.3, "layer_band_gap_eV": 4.87, "layer_gap_is_direct": null, "layer_least_direct_gap_eV": 4.88, "layer_least_direct_gap_at": "S", "layer_band_gap_hse06_eV": 5.6, "layer_band_gap_with_spin_orbit_eV": 4.81, "layer_ionisation_energy_eV": 8.35, "layer_electron_affinity_eV": 3.48, "layer_magnetic_order": "none", "layer_thickness_between_outermost_nuclei_Å": 5.02, "layer_strain_when_freed_percent": {"least": -0.2, "greatest": 9.0}, "layer_spacing_in_the_crystal_Å": 4.38, "shortest_contact_between_layers_Å": 2.88}, "structure": {"free_layer": {"layer_group_in_its_standard_setting": "pm2_1n", "cell": {"a": 5.326, "b": 7.733, "gamma": 90.0}, "columns": ["element", "x", "y", "height_Å"], "atoms": [["Sn", 0.0, 0.2311, -0.457], ["Sn", 0.5, 0.7311, 0.457], ["S", 0.0, 0.8334, -1.28], ["S", 0.5, 0.3334, 1.28], ["O", 0.0, 0.9273, -2.51], ["O", 0.2251, 0.7192, -1.117], ["O", 0.7749, 0.7192, -1.117], ["O", 0.0, 0.9556, -0.087], ["O", 0.5, 0.4556, 0.087], ["O", 0.2749, 0.2192, 1.117], ["O", 0.7251, 0.2192, 1.117], ["O", 0.5, 0.4273, 2.51]], "relaxed_in": "r²SCAN+rVV10"}, "bulk_crystal": {"cell": {"a": 8.75, "b": 5.339, "c": 7.093}, "sites": [["Sn", "4c", 0.2153, 0.25, 0.2167], ["S", "4c", 0.0775, 0.25, 0.6767], ["O", "4c", 0.2014, 0.25, 0.5317], ["O", "4c", 0.4244, 0.25, 0.9036], ["O", "8d", 0.1002, 0.0229, 0.7963]], "relaxed_in": "r²SCAN+rVV10", "starting_structure": "a calculated one from the Materials Project"}}, "ground_state": {"method": "r²SCAN+rVV10", "program": "dft", "energy_above_hull_meV_per_atom": 54, "magnetic_order": "none"}, "notes_on_the_results": {"notes": ["The layer's gap comes out indirect, with its valence top at a point near k = (0.37, 0.04) and its conduction bottom at S, but by under 0.1 eV, too little for the method to settle.", "In HSE06, by the DFT code, at the same positions and without spin–orbit coupling, the layer's gap is 5.60 eV, direct or nearly so. The crystal's gap in HSE06 is 5.27 eV.", "In the DFT code's r²SCAN+rVV10, the layer's gap is 4.81 eV with spin–orbit coupling and 4.87 eV without.", "The shortest contact between the crystal's layers is Sn–O, which may be partly a chemical bond, unlike those in the van der Waals crystals of our tests.", "The remaining notes are on the crystal's structure and ground state.", "The crystal's relaxation began in space group P2_1/c with 24 atoms in the primitive cell, and ended within 0.03 Å of the higher symmetry of space group Pnma."]}, "run_times": {"this_property": ["r²SCAN+rVV10 single point, 10 runs (24 atoms, 80 k-points): 9 to 12 s each on 16 vCPUs (AMD EPYC), summing to 1.8 min.", "r²SCAN+rVV10 single point, 3 runs (12 atoms, cell with vacuum): from 14 s (12 k-points) to 22 s (20 k-points) on 4 vCPUs (AMD EPYC), summing to 53 s.", "r²SCAN+rVV10 relaxation in a fixed cell, 8 runs (12 atoms, 20 k-points, cell with vacuum): from 11 s (7 steps) to 18 s (6 steps) on 16 vCPUs (AMD EPYC), summing to 1.8 min.", "r²SCAN+rVV10 single point with band energies, 6 runs (12 atoms, cell with vacuum): from 11 s (15 k-points, bands at 26 k-points) to 19 s (15 k-points, bands at 35 k-points) on 16 vCPUs (AMD EPYC), summing to 95 s.", "r²SCAN+rVV10 single point with band energies, 6 runs (12 atoms, cell with vacuum): from 16 s (15 k-points, bands at 7 k-points) to 25 s (12 k-points, bands at 7 k-points) on 4 vCPUs (AMD EPYC), summing to 2.2 min.", "HSE06 single point with band energies (12 atoms, 8 k-points, bands at 2 k-points, cell with vacuum): 25 s on 32 vCPUs (AMD EPYC).", "HSE06 single point with band energies (24 atoms, 24 k-points, bands at 2 k-points): 33 s on 16 vCPUs (AMD EPYC).", "r²SCAN+rVV10+SOC single point with band energies (12 atoms, 12 k-points, bands at 14 k-points, cell with vacuum): 26 s on 16 vCPUs (AMD EPYC).", "Together these used 2.1 vCPU-hours."]}}